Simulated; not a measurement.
{"material": "amorphous SiO₂/largely crystalline HfO₂ with an oxide layer of 75% Sn and 25% Na", "family": "dipole layers between amorphous silica and largely crystalline hafnia", "design": {"dopant": "Na", "codopant": "Sn", "share": 75}, "added_cations_1e14_per_cm2": {"Na": 1.81, "Sn": 5.44}, "method": "Learned potentials made this structure. NEP89 quenched the two films, and PET-MAD relaxed them, and then, with every mass set to 25 u, melted the middle of the stack at 5000 K, held it at 3200 K for 4.5 ps, cooled it to 1400 K in 9 ps and then to 100 K, and relaxed it. r²SCAN at 500 eV (PAW, Γ point, dipole correction) then relaxed it for up to 12 steps, towards 0.12 eV/Å. Atoms tagged 0 stayed where the potentials put them, and those tagged 2 moved as one body. The undoped stacks' and crystalline oxides' values were calculated beforehand in the DFT code, with the same PAW files. A threshold shift is the vacuum step of a blank, which is the same stack with a layer of HfO₂, less this stack's.", "check_against_measurements": "This method missed its check: for six elements, differences between mean shifts were 0.32 V off, where 0.25 was allowed and predicting no change gives 0.44. That supports a large change's direction, and not its size. The other quantities are unchecked. No measured shift was compared for Na. No measured shift was compared for Sn.", "limits": "There is no silicon channel, gate metal or fixed charge, and the layer was put at the interface by hand. The potentials have no explicit long-range electrostatics. PET-MAD's energies favour large dipoles more than r²SCAN's do, so it probably exaggerates differences between layers. The slab's free faces can set its gap. The melt's height is fixed by an assumed volume for each oxide, which the added thickness mostly repeats.", "note": "This is one small glass. Its step scatters from glass to glass by 0.6 to 1.2 V, depending on the layer, so only the mean of many is a prediction. A state's shares are as the DFT code divides it among the atoms, and another division would give other shares.", "zero_of_the_shifts": "The blank only adds HfO₂ to HfO₂, which should shift nothing, yet its vacuum step lies 0.26 ± 0.05 V from that of the stack with no layer, for an unknown cause. So the zero of these shifts is unsure by about that much, and those from the blank were mostly more negative than the measured ones.", "threshold_shift_of_all_cells_V": {"mean": -0.454, "standard_error": 0.077, "cells": 123, "mean_from_the_stack_with_no_layer": -0.196}, "r2SCAN": {"vacuum_step_hafnia_less_silica_eV": -1.393, "slab_gap_eV": 2.751, "highest_filled_state_shares": {"O": 0.96, "Si": 0.0, "Hf": 0.02, "Sn": 0.02, "Na": 0.0}, "lowest_empty_state_shares": {"O": 0.59, "Si": 0.01, "Hf": 0.06, "Sn": 0.32, "Na": 0.02}, "threshold_shift_V": 0.103, "largest_force_left_eV_per_angstrom": 0.119, "dopants": {"Na": {"effective_coordination_number": 3.82, "oxygen_bond_angstrom": 2.472, "share_of_its_oxygens_on_Si": 0.5, "share_of_its_oxygens_on_Hf": 0.5}, "Sn": {"effective_coordination_number": 4.73, "oxygen_bond_angstrom": 2.019, "share_of_its_oxygens_on_Si": 0.22, "share_of_its_oxygens_on_Hf": 0.65}}, "Si_O_Si_bridges": 45, "oxygens_on_one_Si": 6, "O_O_bonds": 0}, "structure_from_the_learned_potentials": {"cell_angstrom": [10.5, 10.5, 29.0], "elements": "O O O Si O Si Si Si Si O O O Si O O Si O O Si O Si O O Si O Si O Si O Si O O O O O Si O O Si O Si O O O O O O Si O O O O O O O Si O Si Si Si Si O Si O O O O O Si O O O O Hf O Hf Hf O O O O O O O O O Hf Hf O O O Hf O Hf O O O O Hf O Hf O O O Hf O Hf Hf O O O O Hf Hf Hf O Hf Hf O Hf O O O Hf Hf Hf O O O Hf O Hf O O O O O O O O Hf O O O Sn Sn Sn Sn O O Sn O O O O O O O O O Na Sn O O Na", "tags": "101001111001011111000011000010001111110101010010000100011110101101010100221221221222211121211122222122112111212212211112111122121221112121111222111111111111111111111", "positions_angstrom": [[2.351, 4.866, 10.521], [8.64, 5.703, 7.591], [2.301, 9.827, 9.218], [5.654, 4.928, 6.781], [6.681, 10.021, 8.891], [5.991, 0.97, 9.193], [9.456, 4.248, 10.907], [2.378, 4.206, 12.009], [1.374, 4.678, 9.24], [6.353, 4.644, 8.228], [8.553, 8.902, 7.473], [1.261, 3.017, 12.082], [1.719, 0.686, 8.572], [4.826, 3.293, 14.58], [10.008, 4.268, 15.203], [9.13, 10.356, 11.479], [4.714, 0.731, 10.203], [8.974, 8.869, 12.138], [2.967, 1.622, 6.003], [2.766, 3.223, 5.692], [8.082, 9.222, 8.97], [2.188, 3.916, 8.061], [8.019, 7.853, 9.918], [1.216, 1.539, 11.4], [8.873, 7.211, 5.444], [7.969, 4.474, 8.438], [9.904, 9.843, 5.432], [2.728, 4.519, 6.646], [7.824, 0.68, 12.045], [0.227, 0.651, 5.973], [0.451, 7.987, 6.814], [4.494, 1.259, 5.51], [6.515, 3.129, 12.486], [9.077, 10.198, 9.85], [8.188, 4.726, 10.007], [2.798, 8.301, 9.447], [1.294, 1.647, 9.786], [6.357, 8.424, 11.725], [8.563, 2.838, 6.05], [2.582, 0.886, 11.859], [8.208, 5.837, 6.02], [6.905, 2.033, 10.033], [2.876, 1.287, 7.597], [4.916, 1.236, 12.866], [8.455, 3.114, 7.664], [5.592, 3.574, 5.916], [9.963, 5.216, 12.076], [9.53, 8.482, 6.26], [0.432, 0.506, 7.589], [6.58, 5.996, 5.973], [1.726, 0.815, 5.311], [1.862, 7.708, 10.636], [4.114, 5.325, 6.907], [0.811, 6.047, 8.6], [7.326, 1.817, 5.635], [7.847, 7.809, 11.57], [4.07, 9.437, 12.138], [4.093, 0.467, 11.693], [4.807, 8.165, 11.486], [1.43, 6.865, 7.348], [5.001, 2.843, 13.054], [1.761, 5.754, 6.197], [7.476, 2.188, 11.545], [0.057, 3.927, 9.774], [8.563, 4.352, 5.364], [4.191, 6.955, 12.376], [5.712, 1.647, 7.748], [4.357, 8.132, 9.926], [5.797, 2.002, 6.178], [7.778, 6.538, 12.572], [2.737, 7.598, 7.978], [9.898, 2.016, 5.669], [8.232, 3.079, 21.876], [9.706, 10.078, 23.26], [1.627, 1.201, 20.038], [9.707, 3.078, 23.26], [1.868, 8.328, 22.157], [2.59, 5.017, 16.39], [0.501, 4.826, 23.628], [2.981, 6.578, 21.873], [10.446, 6.799, 14.559], [5.702, 6.58, 21.679], [8.56, 1.329, 23.689], [3.309, 4.828, 23.687], [8.23, 6.581, 21.876], [3.893, 1.298, 16.652], [5.702, 3.274, 19.438], [5.686, 10.267, 19.524], [0.501, 8.329, 23.631], [7.496, 5.348, 15.137], [5.701, 10.078, 21.679], [8.352, 1.471, 18.146], [4.423, 4.841, 19.977], [10.483, 6.294, 19.618], [0.455, 3.077, 21.672], [5.749, 1.328, 23.636], [2.983, 3.078, 21.872], [8.561, 8.33, 23.689], [4.455, 3.077, 23.263], [1.645, 4.769, 20.072], [7.118, 1.33, 22.164], [3.308, 1.329, 23.686], [6.565, 8.376, 19.935], [7.014, 6.641, 17.891], [7.12, 4.829, 22.163], [1.562, 7.885, 16.293], [5.732, 6.492, 19.559], [0.179, 10.074, 19.565], [0.452, 10.077, 21.673], [6.89, 4.903, 20.052], [0.453, 6.579, 21.674], [8.562, 4.831, 23.688], [8.175, 8.552, 17.83], [7.116, 8.33, 22.166], [1.87, 4.827, 22.157], [4.5, 1.523, 19.541], [3.038, 4.931, 18.532], [2.948, 1.025, 18.373], [9.626, 1.4, 19.826], [4.452, 10.078, 23.263], [1.565, 8.359, 20.003], [8.342, 1.668, 16.071], [9.478, 8.079, 19.355], [0.788, 5.87, 16.21], [1.869, 1.329, 22.156], [9.706, 6.579, 23.26], [1.448, 6.372, 18.206], [5.75, 4.828, 23.633], [9.628, 4.567, 19.706], [4.453, 6.577, 23.263], [5.704, 3.078, 21.678], [3.385, 3.113, 16.026], [7.264, 3.35, 17.962], [10.079, 2.624, 17.663], [3.308, 8.328, 23.685], [9.66, 5.876, 17.443], [0.5, 1.329, 23.628], [6.954, 1.44, 19.88], [4.005, 6.866, 18.443], [6.844, 10.198, 17.855], [0.406, 3.004, 19.516], [2.98, 10.079, 21.873], [8.229, 10.079, 21.876], [5.748, 8.328, 23.638], [0.193, 8.882, 15.094], [2.508, 8.247, 18.174], [10.261, 2.154, 15.665], [9.058, 5.544, 13.849], [1.428, 8.752, 13.491], [1.515, 10.068, 17.995], [7.919, 5.002, 17.063], [8.924, 2.89, 11.599], [1.664, 2.596, 15.313], [0.169, 0.307, 15.016], [3.982, 9.627, 18.663], [9.36, 10.204, 18.037], [2.172, 2.989, 18.204], [3.888, 3.61, 12.168], [2.075, 5.363, 13.105], [10.486, 0.617, 11.873], [6.134, 1.029, 15.679], [2.164, 7.264, 12.532], [4.614, 3.811, 17.699], [8.954, 8.446, 16.068], [5.726, 5.83, 13.74]]}, "structure_after_r2SCAN": {"cell_angstrom": [10.5, 10.5, 29.0], "elements": "O O O Si O Si Si Si Si O O O Si O O Si O O Si O Si O O Si O Si O Si O Si O O O O O Si O O Si O Si O O O O O O Si O O O O O O O Si O Si Si Si Si O Si O O O O O Si O O O O Hf O Hf Hf O O O O O O O O O Hf Hf O O O Hf O Hf O O O O Hf O Hf O O O Hf O Hf Hf O O O O Hf Hf Hf O Hf Hf O Hf O O O Hf Hf Hf O O O Hf O Hf O O O O O O O O Hf O O O Sn Sn Sn Sn O O Sn O O O O O O O O O Na Sn O O Na", "tags": "101001111001011111000011000010001111110101010010000100011110101101010100221221221222211121211122222122112111212212211112111122121221112121111222111111111111111111111", "positions_angstrom": [[2.309, 4.878, 10.509], [8.64, 5.703, 7.591], [2.286, 9.825, 9.215], [5.654, 4.928, 6.781], [6.681, 10.021, 8.891], [6.05, 0.991, 9.18], [9.535, 4.246, 10.818], [2.422, 4.166, 11.961], [1.368, 4.674, 9.215], [6.353, 4.644, 8.228], [8.553, 8.902, 7.473], [1.31, 2.979, 12.07], [1.719, 0.686, 8.572], [5.097, 3.656, 14.294], [10.412, 4.4, 14.913], [9.183, 10.352, 11.447], [4.818, 0.831, 10.247], [9.014, 8.872, 12.104], [2.967, 1.622, 6.003], [2.766, 3.223, 5.692], [8.082, 9.222, 8.97], [2.188, 3.916, 8.061], [8.066, 7.839, 9.871], [1.297, 1.496, 11.399], [8.873, 7.211, 5.444], [7.969, 4.474, 8.438], [9.904, 9.843, 5.432], [2.728, 4.519, 6.646], [7.902, 0.717, 12.023], [0.227, 0.651, 5.973], [0.451, 7.987, 6.814], [4.494, 1.259, 5.51], [6.609, 3.205, 12.218], [9.092, 10.198, 9.827], [8.21, 4.708, 10.003], [2.801, 8.308, 9.44], [1.336, 1.647, 9.791], [6.42, 8.32, 11.708], [8.563, 2.838, 6.05], [2.673, 0.856, 11.84], [8.208, 5.837, 6.02], [7.095, 2.002, 9.914], [2.876, 1.287, 7.597], [5.0, 1.372, 12.9], [8.455, 3.114, 7.664], [5.592, 3.574, 5.916], [10.163, 5.26, 11.88], [9.53, 8.482, 6.26], [0.432, 0.506, 7.589], [6.58, 5.996, 5.973], [1.726, 0.815, 5.311], [1.861, 7.655, 10.58], [4.114, 5.325, 6.907], [0.811, 6.047, 8.6], [7.326, 1.817, 5.635], [7.923, 7.787, 11.51], [4.316, 9.527, 12.22], [4.214, 0.534, 11.739], [4.848, 8.196, 11.501], [1.43, 6.865, 7.348], [5.134, 2.988, 12.849], [1.761, 5.754, 6.197], [7.614, 2.207, 11.43], [0.059, 3.86, 9.648], [8.563, 4.352, 5.364], [4.199, 6.991, 12.364], [5.712, 1.647, 7.748], [4.353, 8.217, 9.952], [5.797, 2.002, 6.178], [7.948, 6.492, 12.463], [2.737, 7.598, 7.978], [9.898, 2.016, 5.669], [8.661, 3.202, 21.474], [10.135, 10.201, 22.858], [2.05, 1.322, 19.633], [10.137, 3.201, 22.859], [2.298, 8.451, 21.755], [3.03, 5.173, 16.053], [0.931, 4.949, 23.226], [3.411, 6.701, 21.471], [10.814, 6.917, 14.164], [6.132, 6.703, 21.277], [8.99, 1.452, 23.287], [3.738, 4.951, 23.285], [8.659, 6.704, 21.475], [4.31, 1.418, 16.272], [6.106, 3.378, 19.069], [6.112, 10.378, 19.137], [0.93, 8.452, 23.229], [7.854, 5.385, 14.989], [6.13, 10.201, 21.278], [8.754, 1.549, 17.751], [4.844, 4.976, 19.625], [10.923, 6.421, 19.222], [0.884, 3.2, 21.271], [6.179, 1.451, 23.234], [3.413, 3.201, 21.47], [8.99, 8.453, 23.287], [4.884, 3.2, 22.861], [2.05, 4.89, 19.674], [7.548, 1.452, 21.762], [3.737, 1.452, 23.284], [7.012, 8.503, 19.535], [7.459, 6.764, 17.557], [7.549, 4.952, 21.761], [1.95, 8.005, 15.898], [6.15, 6.618, 19.183], [0.607, 10.184, 19.169], [0.882, 10.2, 21.272], [7.313, 5.03, 19.643], [0.882, 6.702, 21.272], [8.991, 4.954, 23.286], [8.583, 8.662, 17.482], [7.546, 8.453, 21.764], [2.3, 4.95, 21.755], [4.921, 1.616, 19.167], [3.469, 5.071, 18.183], [3.38, 1.128, 17.992], [10.048, 1.509, 19.42], [4.882, 10.201, 22.862], [2.016, 8.481, 19.604], [8.715, 1.802, 15.696], [9.924, 8.214, 18.992], [1.227, 5.98, 15.812], [2.299, 1.452, 21.755], [10.135, 6.702, 22.858], [1.884, 6.513, 17.82], [6.179, 4.95, 23.231], [10.036, 4.695, 19.246], [4.882, 6.7, 22.861], [6.134, 3.2, 21.277], [3.728, 3.241, 15.724], [7.674, 3.419, 17.648], [10.474, 2.744, 17.276], [3.737, 8.451, 23.283], [10.104, 6.077, 17.066], [0.93, 1.452, 23.226], [7.378, 1.524, 19.498], [4.441, 6.993, 18.048], [7.266, 10.304, 17.459], [0.82, 3.114, 19.11], [3.41, 10.202, 21.471], [8.659, 10.202, 21.474], [6.178, 8.451, 23.236], [0.521, 9.044, 14.792], [2.94, 8.363, 17.771], [10.635, 2.308, 15.286], [9.333, 5.635, 13.668], [1.677, 8.92, 13.181], [1.947, 10.172, 17.597], [8.396, 5.089, 16.88], [9.055, 2.908, 11.581], [2.041, 2.747, 14.94], [0.562, 0.463, 14.746], [4.416, 9.731, 18.26], [9.798, 10.296, 17.634], [2.59, 3.104, 17.803], [3.938, 3.578, 11.953], [2.21, 5.31, 13.096], [10.554, 0.576, 11.843], [6.512, 1.017, 15.265], [2.161, 7.201, 12.464], [5.024, 3.921, 17.373], [9.28, 8.547, 15.677], [5.925, 5.898, 13.749]]}, "run_times": ["melt and quench of 2 cells with the learned potential PET-MAD, 64 runs (165 atoms): 2,116 to 9,102 s each on 4 vCPUs (AMD EPYC, Intel Xeon).", "r²SCAN relaxation, 128 runs (165 atoms): 138 to 1,027 s each on 16 vCPUs (AMD EPYC, Intel Xeon).", "HSE06 single point, 4 runs (165 atoms): 750 to 912 s each on 16 vCPUs (Intel Xeon)."]}